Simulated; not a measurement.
{"property": "how strain changes a hop's barrier", "host": "fcc Au", "formula": "Au", "defect": "an interstitial F", "symbol": "F_i", "method": "Plane-wave PAW DFT, in a supercell of 108 sites with 4×4×4 k-points, Methfessel–Paxton smearing of 0.2 eV and the defect's own symmetry, at 0 K and without vibrations, dispersion or spin–orbit coupling. The starts are the lowest form and the highest saddle of the lowest path for long-range travel that a search with elastic bands had found in r²SCAN, without strain and with an older build. PBEsol relaxed the atoms to 0.005 eV/Å without strain, and to 0.01 at each strain of the series. The saddle, to twice those forces, came from a minimum-mode search on 2×2×2 k-points that tested its curvature and order once but not its ends, and was mostly followed by relaxations across that mode and our own Newton steps along it. r²SCAN and RPBE each moved the atoms again, without strain. Each method has its own lattice and elastic constants, and its cutoff's middle is 510 eV in PBEsol, 570 eV in r²SCAN and 510 eV in RPBE. Each relaxed cell was searched for lower electronic states of that symmetry. A strained one starts from the unstrained structure and magnetic order, so another form may come lower under strain. Dipoles come from the stress less the perfect supercell's, averaged over the defect's own symmetry.", "known_error": "This kind missed its check against measurements. The main methods missed five measured migration volumes, all small and four of them in metals, by 93% of their mean size on average, and one in its sign. PBEsol came within 15% on average of ten activation volumes of diffusion in Cu, Ag, Au and Al, but those are mostly the vacancy's formation. Five interstitials' anisotropies at rest in bcc metals came within 4% on average, though four were measured only as one range. No compound or saddle's anisotropy was checked. The k-mesh suits the barrier and the migration volume, in which its error mostly cancels, but is coarse for each state's own relaxation volume and dipole. ", "definitions": "Strain and stress are positive in tension. The conventional cell's a lies along x and its b in the plane of x and y, and tensors are listed as xx, yy, zz, yz, xz and xy. The elastic dipole is minus the formation energy's slope in the strain, with the atoms' chemical potentials fixed. The relaxation volume is that energy's slope in the pressure, where 1 Å³ is 6.24 meV/GPa. It's the crystal's change of volume at a fixed number of sites. An atom's listed neighbours are only its nearest, and may leave out bonds that are over about a tenth longer. The barrier is the saddle's energy over the lowest form's, which needn't lie beside it, and leaves out the defect's formation. The migration dipole is the saddle's less the mean over the lowest form's orientations, and a positive migration volume means that pressure raises the barrier. Under biaxial strain the crystal is a film on the named plane with a free face, and under uniaxial stress a bar along the named direction with free sides, both by linear elasticity. Slopes are for the printed orientation under each equivalent plane or direction. The series takes at each sign the one that lowers the energy most, as if the defect could turn, and does so for the form and the saddle separately, so it gives the easiest copy of this hop, which needn't be enough for long-range travel. The barrier's slopes hold only while a strain splits the lowest form's orientations by less than kT.", "notes": ["The series has no value for the saddle at a biaxial strain of -2%, since its run didn't finish."], "host_crystal": {"space_group": "Fm-3m", "a_b_c_Å": {"PBEsol": [4.083, 4.083, 4.083], "r²SCAN": [4.124, 4.124, 4.124], "RPBE": [4.198, 4.198, 4.198]}, "volume_per_atom_Å3": {"PBEsol": 17.01, "r²SCAN": 17.54, "RPBE": 18.5}, "bulk_modulus_GPa": {"PBEsol": 175, "r²SCAN": 154, "RPBE": 121}, "elastic_constants_in_PBEsol_GPa": {"C11": 193, "C12": 166, "C44": 34}}, "lowest_form": {"structure_in_PBEsol": {"point_group_within_0.04_Å": "-43m", "in_words": "One F lies between the sites, with 4 Au at 2.22 Å. The host's other largest moves are Au by 0.45 Å, Au by 0.45 Å, Au by 0.45 Å and Au by 0.45 Å.", "nearest_atoms_Å": ["F 0.00 0.00 0.00", "Au -1.28 1.28 1.28", "Au -1.28 -1.28 -1.28", "Au 1.28 1.28 -1.28", "Au 1.28 -1.28 1.28"]}, "Bader_charges_and_volumes_in_PBEsol": "F -0.64 e and 8.9 Å³", "elastic_dipole_eV": {"PBEsol": [19.5, 19.5, 19.5, 0.0, 0.0, 0.0], "r²SCAN": [17.9, 17.9, 17.9, 0.0, 0.0, 0.0], "RPBE": [16.0, 16.0, 16.0, 0.0, 0.0, 0.0]}, "relaxation_volume_Å3": {"PBEsol": 17.8, "r²SCAN": 18.6, "RPBE": 21.2}}, "saddle": {"structure_in_PBEsol": {"point_group_within_0.04_Å": "3m", "in_words": "One F lies between the sites, with 3 Au at 2.21 Å. The host's other largest moves are Au by 0.47 Å, Au by 0.47 Å and Au by 0.47 Å.", "nearest_atoms_Å": ["F 0.00 0.00 0.00", "Au 0.51 -0.51 2.09", "Au -2.09 -0.51 -0.51", "Au 0.51 2.09 -0.51"]}, "Bader_charges_and_volumes_in_PBEsol": "F -0.65 e and 8.4 Å³", "elastic_dipole_eV": {"PBEsol": [18.9, 18.9, 18.9, -0.8, 0.8, 0.8], "r²SCAN": [17.5, 17.5, 17.5, -0.6, 0.6, 0.6], "RPBE": [15.8, 15.8, 15.8, -0.5, 0.5, 0.5]}, "relaxation_volume_Å3": {"PBEsol": 17.3, "r²SCAN": 18.2, "RPBE": 20.9}}, "hop": {"largest_moves_between_its_ends": "F by (-1.0, 1.0, 1.0) Å", "barrier_eV": {"PBEsol": 0.37, "r²SCAN": 0.37, "RPBE": 0.34}, "migration_dipole_eV": {"PBEsol": [-0.6, -0.6, -0.6, -0.8, 0.8, 0.8], "r²SCAN": [-0.4, -0.4, -0.4, -0.6, 0.6, 0.6], "RPBE": [-0.2, -0.2, -0.2, -0.5, 0.5, 0.5]}, "migration_volume_Å3": {"PBEsol": -0.6, "r²SCAN": -0.4, "RPBE": -0.3}, "slopes_of_the_barrier": {"meV_per_%_of_biaxial_strain": {"(1 1 1), (1 1 -1), (1 -1 1)": {"PBEsol": 16, "r²SCAN": 12, "RPBE": 9}, "(1 -1 -1)": {"PBEsol": -34, "r²SCAN": -28, "RPBE": -21}}, "meV_per_%_of_strain_under_uniaxial_stress": {"[1 0 0], [0 1 0], [0 0 1]": {"PBEsol": 0, "r²SCAN": 0, "RPBE": 0}}}, "classical_rates_with_an_assumed_prefactor_of_1e13_per_s": {"at_400_°C": {"log10_of_hops_per_s": {"PBEsol": 10.2, "r²SCAN": 10.2, "RPBE": 10.5}, "factor_at_1_GPa_of_pressure": {"PBEsol": 1.1, "r²SCAN": 1.0, "RPBE": 1.0}, "range_of_the_methods_in_decades": 0.3}}}, "agreement_of_the_methods": "Each of the defect's volumes and slopes has 3 methods. Of the 5 that aren't close to zero, they agree on every sign, and their range is a median 39% of the largest size.", "series_in_PBEsol": {"hydrostatic_pressure": {"volume_change_%": [-1.5, 0.0, 1.5], "pressure_GPa": [2.75, 0.0, -2.5], "lowest_form": {"mean_distance_from_F_to_its_4_nearest_Au_Å": [2.2, 2.216, 2.233]}, "saddle": {"mean_distance_from_F_to_its_3_nearest_Au_Å": [2.194, 2.215, 2.232]}, "barrier_eV": [0.361, 0.371, 0.379]}, "biaxial_strain_on_(1 1 1)_unless_another_is_named": {"strain_%": [-2.0, -1.0, 0.0, 1.0, 2.0], "stress_GPa": [-4.09, -1.82, 0.0, 1.45, 2.59], "volume_change_per_unit_strain": 0.62, "lowest_form": {"mean_distance_from_F_to_its_4_nearest_Au_Å": [2.214, 2.211, 2.216, 2.223, 2.232]}, "saddle": {"plane": [null, "(1 1 1)", null, "(1 -1 -1)", "(1 -1 -1)"], "mean_distance_from_F_to_its_3_nearest_Au_Å": [null, 2.222, 2.215, 2.246, 2.276]}, "barrier_eV": [null, 0.331, 0.371, 0.35, 0.336]}, "uniaxial_stress_along_[1 0 0]_unless_another_is_named": {"strain_%": [-1.0, 0.0, 1.0], "stress_GPa": [-0.35, 0.0, 0.42], "volume_change_per_unit_strain": 0.07, "lowest_form": {"mean_distance_from_F_to_its_4_nearest_Au_Å": [2.215, 2.216, 2.216]}, "saddle": {"mean_distance_from_F_to_its_3_nearest_Au_Å": [2.215, 2.215, 2.216]}, "barrier_eV": [0.368, 0.371, 0.369]}}, "run_times": ["PBEsol relaxation and search for lower states of the perfect supercell, in the DFT code (108 atoms): 129 s on 32 vCPUs (Intel Xeon).", "PBEsol relaxation and search for lower states, in the DFT code (109 atoms): 996 s on 32 vCPUs (Intel Xeon).", "PBEsol relaxations and searches for lower states under strain of the perfect supercell, in the DFT code, 4 runs (108 atoms): 187 to 410 s each on 32 vCPUs (AMD EPYC, Intel Xeon).", "PBEsol relaxations and searches for lower states under strain, in the DFT code, 3 runs (109 atoms): 582 to 3,246 s each on 32 vCPUs (Intel Xeon).", "PBEsol saddle search, in the DFT code (109 atoms): 333 s on 32 vCPUs (AMD EPYC).", "PBEsol saddle search and search for lower states, in the DFT code (109 atoms): 330 s on 32 vCPUs (AMD EPYC).", "PBEsol saddle searches and searches for lower states under strain, in the DFT code, 3 runs (109 atoms): 1,106 to 5,596 s each on 32 vCPUs (Intel Xeon).", "PBEsol saddle searches and searches for lower states under strain, in the DFT code, in which at least one calculation stopped for want of memory, 2 runs (109 atoms): 456 to 840 s each on 32 vCPUs (AMD EPYC, Intel Xeon).", "r²SCAN relaxation and search for lower states of the perfect supercell, in the DFT code (108 atoms): 193 s on 32 vCPUs (Intel Xeon).", "r²SCAN relaxation and search for lower states, in the DFT code (109 atoms): 615 s on 32 vCPUs (Intel Xeon).", "r²SCAN saddle search and search for lower states, in the DFT code (109 atoms): 459 s on 32 vCPUs (Intel Xeon).", "RPBE relaxation and search for lower states of the perfect supercell, in the DFT code (108 atoms): 39 s on 32 vCPUs (AMD EPYC).", "RPBE relaxation and search for lower states, in the DFT code (109 atoms): 320 s on 32 vCPUs (Intel Xeon).", "RPBE saddle search and search for lower states, in the DFT code (109 atoms): 842 s on 32 vCPUs (Intel Xeon)."]}